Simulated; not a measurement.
{"series": "Si adatoms on Si(111), with different endings", "what_changes": "the surface's ending", "about": "These values are gathered from the members' own records, and the series may have further members that aren't given here. A pair of members is compared in the methods that have both. The methods disagree on it if two put it in opposite orders, each by more than any stated margin, and it's otherwise too close to tell if one is within that margin. Signs are counted likewise. A percentage is null where the mean size is within the margin. Agreement between methods doesn't show that they're right.", "quantities": [{"quantity": "adsorption energy, in eV", "methods_and_checks": ["Plane-wave PAW in the DFT code. Sites and paths were searched on a learned potential that was corrected to each member's first method, and were converged in every semilocal one, while any hybrid's values are single points. An adsorption energy is from the clean slab and the free atom, and is negative where the atom binds. Against 26 measured adsorption energies of metal atoms, nearly all on metals, r²SCAN+rVV10's median error is 26% (0.53 eV; always guessing the measured median gives 15%), and it binds too strongly in 21. That misses our mark of 10%."], "members": [{"member": "Si(111), with one CH₃ on each top Si atom", "note": "Its own record lists a doubt, and the adatom is only metastable on the surface. A rearranged structure has an adsorption energy of -3.90 eV in r²SCAN+rVV10. Its lowest site has opened a bond of the surface's caps.", "r²SCAN+rVV10": -1.77, "rev-vdW-DF2": -1.829, "PBEsol": -2.031, "HSE06+D3(BJ)": -1.893}, {"member": "Si(111), with one Cl on each top Si atom", "note": "Its own record lists a doubt, and the adatom is only metastable on the surface. A rearranged structure has an adsorption energy of -2.79 eV in r²SCAN+rVV10.", "r²SCAN+rVV10": -0.967, "rev-vdW-DF2": -1.324, "PBEsol": -1.702, "HSE06+D3(BJ)": -1.226}, {"member": "Si(111), with one F on each top Si atom", "note": "Its own record lists a doubt, and the adatom is only metastable on the surface. A rearranged structure has an adsorption energy of -2.91 eV in r²SCAN+rVV10.", "r²SCAN+rVV10": -1.336, "rev-vdW-DF2": -1.461, "PBEsol": -1.9, "HSE06+D3(BJ)": -1.289}, {"member": "Si(111), with one H on each top Si atom", "note": "Its own record lists a doubt. Its lowest site has opened a bond of the surface's caps.", "r²SCAN+rVV10": -2.414, "rev-vdW-DF2": -2.456, "PBEsol": -2.791, "HSE06+D3(BJ)": -2.573}], "agreement": {"margin": 0.02, "all methods": {"on_each_member's_sign": {"agree": 4, "disagree": 0}, "on_each_pair's_order": {"agree": 6, "disagree": 0}}, "rev-vdW-DF2 against r²SCAN+rVV10": {"on_each_member's_sign": {"agree": 4, "disagree": 0}, "on_each_pair's_order": {"agree": 6, "disagree": 0}, "mean_difference": -0.146, "mean_absolute_difference_as_percent_of_the_mean_size": 9.0, "mean_absolute_difference_in_changes_between_members_as_percent_of_their_mean_size": 21.2}, "PBEsol against r²SCAN+rVV10": {"on_each_member's_sign": {"agree": 4, "disagree": 0}, "on_each_pair's_order": {"agree": 6, "disagree": 0}, "mean_difference": -0.484, "mean_absolute_difference_as_percent_of_the_mean_size": 29.9, "mean_absolute_difference_in_changes_between_members_as_percent_of_their_mean_size": 33.7}, "HSE06+D3(BJ) against r²SCAN+rVV10": {"on_each_member's_sign": {"agree": 4, "disagree": 0}, "on_each_pair's_order": {"agree": 6, "disagree": 0}, "mean_difference": -0.123, "mean_absolute_difference_as_percent_of_the_mean_size": 9.1, "mean_absolute_difference_in_changes_between_members_as_percent_of_their_mean_size": 20.0}}}]}